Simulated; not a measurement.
{"formula": "C4H10NO5P", "space_group": "P-1", "property": "spin–orbit splittings at the band edges", "method": {"name": "r²SCAN with spin–orbit coupling", "program": "dft", "known_error": "In our tests on 11 semiconductors with no atom heavier than tellurium, r²SCAN's split-off energies were typically 5% under the measured ones (in Carrier and Wei, arXiv:cond-mat/0403409), while its gaps are usually too narrow, and its spin splittings have had only one test against measurement (Sakano et al., arXiv:1205.3005)."}, "notes": ["The bands, and so the gap, were made self-consistent with spin–orbit coupling, with no atom moved.", "The crystal has an inversion, which with time reversal keeps every level twofold, so no band's spins are split.", "Coordinates of k are in the reciprocal axes of the conventional cell.", "The remaining notes are on the crystal's structure and ground state.", "In a crystal of molecules, the gap in r²SCAN+rVV10 was typically 35 to 45% narrower than by G₀W₀ in our tests."], "structure": {"cell": {"a": 6.305, "b": 6.514, "c": 8.952, "alpha": 93.45, "beta": 95.77, "gamma": 96.46}, "sites": [["C", "2i", 0.0238, 0.2795, 0.3285], ["C", "2i", 0.0513, 0.7387, 0.1663], ["C", "2i", 0.2639, 0.9119, 0.5773], ["C", "2i", 0.4116, 0.2206, 0.069], ["H", "2i", 0.0595, 0.3371, 0.7626], ["H", "2i", 0.0308, 0.6632, 0.0533], ["H", "2i", 0.0267, 0.9008, 0.161], ["H", "2i", 0.2592, 0.0427, 0.6579], ["H", "2i", 0.2811, 0.3994, 0.4807], ["H", "2i", 0.2981, 0.9661, 0.469], ["H", "2i", 0.3347, 0.1066, 0.1369], ["H", "2i", 0.3644, 0.1761, 0.9501], ["H", "2i", 0.3832, 0.8142, 0.6184], ["H", "2i", 0.4144, 0.765, 0.9063], ["P", "2i", 0.3701, 0.5318, 0.2588], ["O", "2i", 0.057, 0.7899, 0.5486], ["O", "2i", 0.0649, 0.7543, 0.7989], ["O", "2i", 0.2717, 0.7386, 0.2324], ["O", "2i", 0.3366, 0.4194, 0.0975], ["O", "2i", 0.408, 0.426, 0.6678], ["N", "2i", 0.2234, 0.3884, 0.3681]], "relaxed_in": "r²SCAN+rVV10", "starting_structure": "a measured one from the Crystallography Open Database"}, "values": {"r²SCAN_gap_without_the_coupling_eV": 6.56, "r²SCAN_gap_with_the_coupling_eV": 6.56, "valence_top_at": "zone-boundary point k = (0.5, 0, 0)", "conduction_bottom_at": "near k = (0.04, 0.25, −0.25)", "valence_spin_splitting_meV": 0, "valence_spin_splitting_coefficient_α_eV_Å": 0, "conduction_spin_splitting_meV": 0, "conduction_spin_splitting_coefficient_α_eV_Å": 0}, "ground_state": {"method": "r²SCAN+rVV10", "program": "dft", "energy_above_hull_meV_per_atom": 218, "magnetic_order": "none"}, "notes_on_the_results": {"notes": ["Without the coupling, neither edge is a threefold level that lies clear of the other bands, so no split-off energy is given.", "The remaining notes are on the crystal's structure and ground state.", "Its volume ends 10% smaller and its cell's b ends 7% shorter than in the measured structure from which it began. The calculation leaves out thermal and zero-point expansion."]}, "run_times": {"this_property": ["r²SCAN single point, 2 runs (42 atoms): 4 s (30 k-points) and 24 s (120 k-points) on 16 vCPUs.", "r²SCAN single point with band energies, 3 runs (42 atoms, 30 k-points): from 6 s (bands at 30 k-points) to 24 s (bands at 134 k-points) on 16 vCPUs, summing to 42 s.", "r²SCAN+SOC single point with band energies (42 atoms, 30 k-points, with a search for the band edges over many further k-points): 33 s on 16 vCPUs (Intel Xeon).", "Together these used 27 vCPU-minutes."]}}